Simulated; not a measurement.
{"formula": "Ca2Au3GaAl4", "space_group": "P-4m2", "property": "surface energy and work function", "of": {"face": "(1 1 2)", "termination": "AuAl, with Ca2AuGaAl2 at 0.61 Å beneath it as cut"}, "method": {"name": "r²SCAN on a slab", "program": "dft", "known_error": "In our r²SCAN tests, work functions were 0.2 eV too low on average and up to 0.7 (37 faces of 16 crystals), and five elements' mean surface energies within 21% of measurement; compounds' are untested."}, "notes": ["The surface stress is rough: in our test on one face of a metal, it went from 0.8 to 1.9 N/m with the mesh and the thickness.", "The cut breaks 10.6 Ca–Al (3.28 to 3.47 Å), 8.0 Au–Al (2.58 to 2.60 Å), 8.0 Ca–Au (3.30 to 3.44 Å), 2.7 Al–Al (3.04 Å), 2.7 Au–Ga (3.04 Å), 2.7 Ca–Ga (3.44 Å) and 2.7 Ga–Al (2.60 Å) bonds per nm², for the two new faces together.", "The slab is bare and stoichiometric. A learned potential (PET-OMat) chose its cut and starting positions, from which r²SCAN relaxed it. A reconstruction may have been missed, and no other thickness was tried.", "The values leave out spin–orbit coupling."], "structure": {"cell": {"a": 4.303, "c": 10.795}, "sites": [["Ca", "2g", 0, 0.5, 0.2482], ["Au", "1a", 0, 0, 0], ["Au", "2g", 0, 0.5, 0.6326], ["Ga", "1b", 0.5, 0.5, 0], ["Al", "1c", 0.5, 0.5, 0.5], ["Al", "1d", 0, 0, 0.5], ["Al", "2g", 0, 0.5, 0.8641]], "relaxed_in": "r²SCAN", "starting_structure": "a calculated one from the Alexandria database", "slab": {"atoms": 40, "thickness_A": 10.6, "surface_cell": {"a": 6.09, "b": 12.39, "gamma": 90.0}}}, "values": {"surface_energy_J_per_m2": 0.94, "work_function_eV": 3.98, "tensile_surface_stress_averaged_over_directions_N_per_m": 1.4, "outer_atoms_move_out_from_slab_middle_A": {"Al": -0.16, "Au": -0.31}}, "ground_state": {"method": "r²SCAN", "program": "dft", "energy_above_hull_meV_per_atom": 25, "magnetic_order": "none"}, "run_times": {"this_property": ["The learned potential PET-OMat, first guess at the structure, which DFT may not use (10 atoms): 11 s on 4 vCPUs (AMD EPYC).", "The learned potential PET-OMat, screening and relaxations of candidate slabs, 3 runs (at most 112 atoms): from 32 s (1 face) to 5.7 min (13 faces) on 16 vCPUs (AMD EPYC), summing to 6.9 min.", "r²SCAN relaxation in a fixed cell, 4 runs (cell with vacuum): from 15 s (10 atoms, 81 k-points, 4 steps) to 99 s (30 atoms, 36 k-points, 4 steps) on 16 vCPUs, summing to 3.4 min.", "r²SCAN single point, 5 runs: from 16 s (10 atoms, 1,183 k-points) to 72 s (40 atoms, 45 k-points, cell with vacuum) on 16 vCPUs (AMD EPYC), summing to 3.7 min.", "r²SCAN single point, 2 runs (10 atoms, 169 k-points, cell with vacuum): 29 to 30 s each on 4 vCPUs (AMD EPYC).", "Together these used 3.8 vCPU-hours.", "These runs were for 4 cuts of its faces together."]}}